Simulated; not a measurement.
{"formula": "CsGdMnTe3", "space_group": "Cmcm", "property": "Bader charges", "method": {"name": "r²SCAN+rVV10, with Bader's analysis of the density", "program": "our DFT code", "known_error": "In our tests on over 100 crystals, our DFT code's and VASP's mean charges of an element differed by 0.01 e in the median, and by about 0.3 e at most, in perchlorates, where our DFT code's match a calculation with all the electrons."}, "notes": ["A Bader charge is not an oxidation state: in a salt it's usually smaller, and in an alloy it also counts how the atoms share the space.", "Our own script averages the atoms' charges, and gives any maximum of the density on a bond between two like atoms of a non-metal or metalloid to those atoms.", "The values leave out spin–orbit coupling.", "The remaining notes are on the crystal's structure and ground state.", "Without a U, the gap in r²SCAN+rVV10 of a compound with moments on an open d shell can be several times too narrow.", "With spin–orbit coupling a gap in r²SCAN+rVV10 is usually too narrow, so it needn't be nearer the real one than the gap without.", "r²SCAN+rVV10 can choose the wrong magnetic order, or give one to a crystal that really has none."], "caution": "The crystal's structure or ground state is in some doubt; see the notes after the results.", "structure": {"cell": {"a": 4.459, "b": 16.682, "c": 11.789}, "sites": [["Cs", "4c", 0, 0.2568, 0.25], ["Gd", "4a", 0, 0, 0], ["Mn", "4c", 0, 0.5399, 0.25], ["Te", "4c", 0, 0.942, 0.25], ["Te", "8f", 0, 0.3754, 0.5555]], "relaxed_in": "r²SCAN+rVV10", "starting_structure": "a calculated one from the Open Quantum Materials Database"}, "values": {"mean_charges_e": {"Cs": 0.79, "Gd": 1.75, "Mn": 0.89, "Te": -1.14}, "mean_basin_volumes_Å3": {"Cs": 39.3, "Gd": 18.7, "Mn": 16.2, "Te": 48.3}}, "ground_state": {"method": "r²SCAN+rVV10", "program": "our DFT code", "energy_above_hull_meV_per_atom": 0, "magnetic_order": "antiferromagnetic"}, "notes_on_the_results": {"notes": ["The remaining notes are on the crystal's structure and ground state.", "In its magnetic order, a distortion shifts atoms by up to 0.01 Å, which is averaged out in the structure that is given.", "The ground state's band edges weren't searched for again with spin–orbit coupling, so its gap with that may be too wide."]}, "run_times": {"this_property": ["Our DFT code, r²SCAN+rVV10 single point with Bader charges (24 atoms, 48 k-points, spin-polarised): 8.7 min on 16 vCPUs (Intel Xeon)."]}}